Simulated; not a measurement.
{"formula": "Co2PdTa4Se12", "space_group": "C2/m", "property": "orbital make-up of the electronic states", "method": {"name": "r²SCAN+rVV10, with Löwdin's projections of the states", "program": "our DFT code", "known_error": "In our tests on 61 crystals, our DFT code and VASP agreed within 0.05 eV on a centre and 1 point on a share nine times in ten, but another choice of orbitals often changes a share by 10 to 60% of itself, and typically moves a centre by 0.1 eV, or by 0.3 for an early metal's d and 0.7 for a metal's p."}, "notes": ["Our DFT code projects the states on free atoms' orbitals, made orthogonal by Löwdin's method, and our own script averages over energy, so counts and shares are approximate.", "A shell's centre is the mean energy of the middle 80% of its filled states, over all its element's atoms, and its marks are the means around their 10% and 90% points. Its count includes its share of the bonds, so a formally empty shell has one too.", "Energies are from the Fermi level, and states are counted down to −12 eV, or −17 for Ta 5d and Se 4p. A shell may have gaps between its marks, so its centre is a mean and needn't be a level. Weight in a distant band can pull a mark far out, and the centre too.", "Densities of states are of both spins, and are converged to about 5%, except beside narrow peaks and in dips. Those at the Fermi level are averaged over about 0.1 eV, so beside a steep edge they take in its tail.", "The rest of the states lies in shells that aren't named, such as most elements' outer s, or in no orbital, as between the atoms. Most metals' empty p shells aren't projected on, so their neighbours' counts and shares take in part of that weight.", "These states are calculated without spin–orbit coupling, which would split Se 4p and Ta 5d."], "caution": "The crystal's structure or ground state is in some doubt; see the notes after the results.", "values": {"filled_shells": {"Co 3d": {"electrons_per_atom": 7.8, "centre_eV": -1.89, "lower_mark_eV": -4.1, "upper_mark_eV": -0.8}, "Pd 4d": {"electrons_per_atom": 9.0, "centre_eV": -3.04, "lower_mark_eV": -5.0, "upper_mark_eV": -1.3}, "Ta 5d": {"electrons_per_atom": 3.9, "centre_eV": null, "lower_mark_eV": null, "upper_mark_eV": -0.9}, "Se 4p": {"electrons_per_atom": 4.3, "centre_eV": -3.42, "lower_mark_eV": -5.7, "upper_mark_eV": -1.2}}, "states_at_the_fermi_level_per_eV_per_atom": 0.054, "mean_states_per_eV_per_atom_in_ranges_from_the_fermi_level": {"−1.5 to 0 eV": 0.71, "−0.3 to 0 eV": 0.095, "0 to 0.3 eV": 0.063, "0 to 1.5 eV": 0.33}, "shares_at_the_fermi_level_percent": {"Ta 5d": 50, "Se 4p": 35, "Co 3d": 10, "Pd 4d": 1, "the rest": 4}, "states_at_the_fermi_level_per_eV_per_atom_of_its_element": {"Co 3d": 0.049, "Pd 4d": 0.015, "Ta 5d": 0.13, "Se 4p": 0.03}}, "structure": {"cell": {"a": 13.116, "b": 3.411, "c": 19.249, "beta": 109.3}, "sites": [["Co", "4i", 0.2317, 0, 0.2838], ["Pd", "2a", 0, 0, 0], ["Ta", "4i", 0.2543, 0, 0.5942], ["Ta", "4i", 0.3744, 0, 0.8489], ["Se", "4i", 0.0324, 0, 0.8821], ["Se", "4i", 0.1312, 0, 0.4505], ["Se", "4i", 0.1928, 0, 0.0742], ["Se", "4i", 0.1834, 0, 0.7631], ["Se", "4i", 0.3813, 0, 0.3942], ["Se", "4i", 0.399, 0, 0.719]], "relaxed_in": "r²SCAN+rVV10", "starting_structure": "a calculated one from the Materials Project"}, "ground_state": {"method": "r²SCAN+rVV10", "program": "our DFT code", "energy_above_hull_meV_per_atom": 0, "magnetic_order": "none"}, "notes_on_the_results": {"notes": ["Part of Ta 5d lies far down, among the s bands, which pull its lower mark down to −9.3 eV, and can pull its centre too, which comes out at −3.38 eV, so neither is given as a value.", "Within 1.5 eV of the Fermi level the density of states, per eV and atom and averaged over about 0.1 eV, is highest (1.38) at −1.30 eV. Within 1.5 eV of the Fermi level it is lowest (0.042) at −0.05 eV.", "The remaining notes are on the crystal's structure and ground state.", "The ground state's bands, in r²SCAN+rVV10, touch or overlap only slightly, and that functional can close a real gap."]}, "run_times": {"this_property": ["Our DFT code, r²SCAN+rVV10 single point with density of states (19 atoms, 11×11×11 k-mesh, 20×20×20 k-mesh for the density of states): 12 min on 16 vCPUs (AMD EPYC)."]}}